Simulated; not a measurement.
{"material": "amorphous SiO₂/largely crystalline HfO₂ with an oxide layer of 50% Be and 50% Nb", "family": "dipole layers between amorphous silica and largely crystalline hafnia", "design": {"dopant": "Nb", "codopant": "Be", "share": 50}, "added_cations_1e14_per_cm2": {"Be": 3.63, "Nb": 3.63}, "method": "Learned potentials made this structure. NEP89 quenched the two films, and PET-MAD relaxed them, and then, with every mass set to 25 u, melted the middle of the stack at 5000 K, held it at 3200 K for 4.5 ps, cooled it to 1400 K in 9 ps and then to 100 K, and relaxed it. r²SCAN at 500 eV (PAW, Γ point, dipole correction) then relaxed it for up to 12 steps, towards 0.12 eV/Å. Atoms tagged 0 stayed where the potentials put them, and those tagged 2 moved as one body. The undoped stacks' and crystalline oxides' values were calculated beforehand in the DFT code, with the same PAW files. A threshold shift is the vacuum step of a blank, which is the same stack with a layer of HfO₂, less this stack's.", "check_against_measurements": "This method missed its check: for six elements, differences between mean shifts were 0.32 V off, where 0.25 was allowed and predicting no change gives 0.44. That supports a large change's direction, and not its size. The other quantities are unchecked. No measured shift was compared for Be. No measured shift was compared for Nb.", "limits": "There is no silicon channel, gate metal or fixed charge, and the layer was put at the interface by hand. The potentials have no explicit long-range electrostatics. PET-MAD's energies favour large dipoles more than r²SCAN's do, so it probably exaggerates differences between layers. The slab's free faces can set its gap. The melt's height is fixed by an assumed volume for each oxide, which the added thickness mostly repeats.", "note": "This is one small glass. Its step scatters from glass to glass by 0.6 to 1.2 V, depending on the layer, so only the mean of many is a prediction. A state's shares are as the DFT code divides it among the atoms, and another division would give other shares.", "zero_of_the_shifts": "The blank only adds HfO₂ to HfO₂, which should shift nothing, yet its vacuum step lies 0.26 ± 0.05 V from that of the stack with no layer, for an unknown cause. So the zero of these shifts is unsure by about that much, and those from the blank were mostly more negative than the measured ones. This layer's mean shift is negative from the blank and positive from the stack with no layer, so the calculation doesn't show which way it moves a threshold.", "threshold_shift_of_all_cells_V": {"mean": -0.103, "standard_error": 0.074, "cells": 126, "mean_from_the_stack_with_no_layer": 0.166}, "r2SCAN": {"vacuum_step_hafnia_less_silica_eV": -1.804, "slab_gap_eV": 3.643, "highest_filled_state_shares": {"O": 0.94, "Si": 0.03, "Hf": 0.0, "Be": 0.02, "Nb": 0.01}, "lowest_empty_state_shares": {"O": 0.32, "Si": 0.0, "Hf": 0.06, "Be": 0.0, "Nb": 0.62}, "threshold_shift_V": 0.701, "largest_force_left_eV_per_angstrom": 0.726, "dopants": {"Be": {"effective_coordination_number": 2.99, "oxygen_bond_angstrom": 1.554, "share_of_its_oxygens_on_Si": 0.27, "share_of_its_oxygens_on_Hf": 0.64}, "Nb": {"effective_coordination_number": 4.49, "oxygen_bond_angstrom": 1.914, "share_of_its_oxygens_on_Si": 0.28, "share_of_its_oxygens_on_Hf": 0.61}}, "Si_O_Si_bridges": 42, "oxygens_on_one_Si": 12, "O_O_bonds": 0}, "structure_from_the_learned_potentials": {"cell_angstrom": [10.5, 10.5, 29.0], "elements": "O Si O Si O O Si Si O Si O Si O O O O Si O O O O Si Si O O O Si O O O O O Si O O O O Si O O O O Si O O Si Si Si O O O Si O O Si O O O O O O Si Si O O O O O Si Si Si Si O O O O O Hf O Hf O Hf O O O O Hf O O O Hf O O O Hf Hf O O O O O Hf O O O Hf O O O O O Hf Hf Hf Hf Hf Hf O O Hf O O O O Hf Hf O Hf O O Hf O Hf O O O O Hf Hf Hf O O O O O Be Be O Nb O O O O Be O Nb O O O O O O Be Nb Nb O", "tags": "1100011110000011101010000110011010101000100101000000110010011111111111001212111211112212122112111112212212221221121221222122121222221111221212111111111111111111111111", "positions_angstrom": [[1.196, 1.407, 14.452], [4.354, 7.738, 11.937], [5.775, 4.204, 5.7], [0.482, 7.724, 6.343], [7.397, 4.171, 7.71], [2.711, 3.718, 10.134], [5.831, 0.849, 10.284], [5.602, 1.332, 13.439], [3.623, 6.406, 12.506], [7.151, 4.893, 6.263], [1.87, 5.605, 8.578], [2.647, 4.184, 8.589], [4.549, 8.046, 6.601], [10.038, 4.964, 7.575], [7.292, 5.271, 10.34], [5.582, 7.13, 11.11], [6.493, 6.596, 9.923], [0.224, 9.252, 5.799], [7.718, 7.651, 9.765], [6.677, 8.81, 7.714], [6.589, 2.184, 9.685], [1.114, 0.074, 6.251], [10.056, 5.0, 5.943], [2.691, 8.866, 8.504], [0.391, 0.531, 7.62], [0.99, 4.935, 11.98], [1.946, 3.705, 11.554], [0.072, 7.45, 7.919], [1.223, 1.496, 5.47], [9.965, 5.911, 9.961], [0.954, 2.384, 11.542], [8.544, 4.627, 5.439], [3.159, 9.721, 9.834], [0.797, 4.043, 5.463], [9.432, 2.22, 13.332], [3.434, 2.932, 5.754], [6.872, 10.121, 10.076], [5.918, 7.465, 7.232], [4.088, 4.281, 7.853], [10.306, 6.548, 5.461], [4.863, 8.82, 13.032], [8.363, 1.619, 7.805], [0.286, 5.98, 8.599], [6.733, 0.377, 14.111], [2.669, 10.062, 6.305], [5.825, 4.132, 14.749], [9.507, 0.617, 8.427], [7.537, 9.067, 9.06], [5.611, 6.534, 8.524], [2.092, 7.518, 6.291], [8.942, 9.605, 8.532], [4.738, 3.371, 6.657], [0.155, 0.112, 12.395], [9.952, 1.025, 9.95], [7.131, 2.637, 8.194], [1.788, 3.089, 7.716], [9.112, 3.629, 10.991], [5.706, 2.26, 7.427], [6.842, 6.506, 6.295], [1.431, 3.284, 16.484], [4.423, 0.254, 9.632], [0.648, 0.809, 11.024], [3.287, 5.195, 13.519], [1.976, 5.718, 14.384], [3.06, 3.78, 12.728], [3.407, 8.575, 10.936], [5.555, 1.152, 11.835], [1.921, 0.142, 10.336], [10.26, 0.926, 13.793], [8.83, 5.178, 10.893], [1.808, 2.898, 6.079], [3.081, 8.616, 6.939], [4.185, 0.854, 14.116], [2.046, 8.894, 23.557], [7.379, 5.781, 17.772], [5.546, 8.892, 23.553], [5.523, 7.831, 19.842], [0.309, 6.959, 19.513], [10.447, 8.678, 18.247], [3.796, 2.494, 23.119], [3.609, 7.751, 14.948], [3.728, 1.139, 19.267], [7.26, 0.544, 17.424], [3.494, 1.896, 17.301], [3.799, 3.964, 21.728], [7.298, 3.963, 21.737], [5.696, 4.087, 18.19], [2.054, 6.451, 23.502], [1.939, 10.498, 19.922], [0.295, 3.967, 21.741], [7.295, 2.49, 23.124], [4.431, 7.427, 17.659], [5.61, 0.01, 19.796], [9.045, 6.45, 23.509], [3.876, 6.57, 19.351], [0.43, 1.201, 19.445], [3.679, 9.928, 18.232], [5.351, 2.412, 19.2], [1.916, 5.37, 19.895], [2.049, 3.643, 23.549], [7.3, 1.238, 21.538], [5.498, 9.028, 18.139], [3.804, 6.492, 21.543], [0.288, 1.241, 21.543], [2.156, 2.492, 19.528], [5.548, 5.081, 22.025], [0.293, 9.212, 21.743], [7.299, 6.49, 21.546], [0.261, 5.65, 17.821], [3.794, 9.212, 21.736], [9.044, 3.641, 23.557], [1.907, 4.031, 18.304], [7.678, 10.065, 15.623], [3.797, 7.743, 23.13], [1.867, 9.07, 17.599], [0.296, 7.746, 23.137], [9.046, 5.082, 22.033], [10.364, 3.041, 18.717], [5.547, 1.198, 23.489], [7.296, 7.742, 23.133], [3.795, 1.237, 21.537], [9.079, 7.934, 20.089], [7.298, 9.21, 21.739], [5.547, 6.448, 23.503], [8.001, 6.166, 15.737], [0.294, 2.494, 23.127], [6.922, 5.28, 14.419], [5.547, 10.326, 22.02], [0.298, 6.493, 21.551], [9.044, 8.894, 23.561], [2.044, 10.33, 22.026], [5.543, 3.64, 23.55], [7.344, 6.94, 19.544], [3.758, 4.802, 18.114], [1.54, 7.423, 16.414], [9.066, 5.436, 19.829], [2.044, 1.202, 23.494], [9.044, 10.33, 22.027], [7.16, 1.229, 19.243], [2.049, 5.083, 22.027], [5.972, 3.713, 16.3], [9.042, 1.199, 23.5], [9.06, 0.219, 19.682], [5.672, 5.324, 19.845], [5.574, 9.457, 16.079], [9.02, 9.052, 18.951], [2.413, 6.958, 15.262], [4.392, 4.873, 14.622], [4.25, 9.445, 14.763], [2.64, 10.014, 15.839], [7.544, 8.623, 18.339], [0.699, 7.779, 12.867], [7.633, 3.178, 18.756], [0.403, 6.412, 16.424], [9.008, 5.945, 12.343], [0.176, 6.208, 13.249], [9.976, 6.307, 15.17], [0.959, 0.604, 17.491], [5.927, 2.884, 13.753], [2.173, 7.778, 19.206], [9.467, 0.053, 14.907], [7.823, 8.093, 15.537], [9.757, 2.85, 12.04], [9.053, 4.297, 18.17], [2.013, 1.521, 16.155], [8.904, 4.308, 16.392]]}, "structure_after_r2SCAN": {"cell_angstrom": [10.5, 10.5, 29.0], "elements": "O Si O Si O O Si Si O Si O Si O O O O Si O O O O Si Si O O O Si O O O O O Si O O O O Si O O O O Si O O Si Si Si O O O Si O O Si O O O O O O Si Si O O O O O Si Si Si Si O O O O O Hf O Hf O Hf O O O O Hf O O O Hf O O O Hf Hf O O O O O Hf O O O Hf O O O O O Hf Hf Hf Hf Hf Hf O O Hf O O O O Hf Hf O Hf O O Hf O Hf O O O O Hf Hf Hf O O O O O Be Be O Nb O O O O Be O Nb O O O O O O Be Nb Nb O", "tags": "1100011110000011101010000110011010101000100101000000110010011111111111001212111211112212122112111112212212221221121221222122121222221111221212111111111111111111111111", "positions_angstrom": [[1.358, 0.893, 14.601], [4.351, 7.63, 11.832], [5.775, 4.204, 5.7], [0.482, 7.724, 6.343], [7.397, 4.171, 7.71], [2.802, 3.677, 10.105], [5.82, 0.795, 10.328], [5.617, 1.124, 13.52], [3.801, 6.21, 12.394], [7.151, 4.893, 6.263], [1.87, 5.605, 8.578], [2.647, 4.184, 8.589], [4.549, 8.046, 6.601], [10.038, 4.964, 7.575], [7.373, 5.291, 10.433], [5.665, 7.189, 11.052], [6.563, 6.576, 9.896], [0.224, 9.252, 5.799], [7.78, 7.625, 9.695], [6.677, 8.81, 7.714], [6.562, 2.133, 9.694], [1.114, 0.074, 6.251], [10.056, 5.0, 5.943], [2.691, 8.866, 8.504], [0.391, 0.531, 7.62], [1.152, 4.875, 11.974], [2.068, 3.637, 11.526], [0.072, 7.45, 7.919], [1.223, 1.496, 5.47], [10.016, 5.855, 9.983], [1.031, 2.358, 11.512], [8.544, 4.627, 5.439], [3.142, 9.653, 9.853], [0.797, 4.043, 5.463], [9.851, 2.348, 13.566], [3.434, 2.932, 5.754], [6.878, 10.083, 10.116], [5.918, 7.465, 7.232], [4.088, 4.281, 7.853], [10.306, 6.548, 5.461], [4.747, 8.776, 12.899], [8.363, 1.619, 7.805], [0.286, 5.98, 8.599], [6.491, -0.107, 14.173], [2.669, 10.062, 6.305], [6.14, 3.876, 14.691], [9.507, 0.617, 8.427], [7.537, 9.067, 9.06], [5.611, 6.534, 8.524], [2.092, 7.518, 6.291], [8.942, 9.605, 8.532], [4.738, 3.371, 6.657], [0.115, 0.136, 12.372], [9.96, 1.048, 9.938], [7.131, 2.637, 8.194], [1.788, 3.089, 7.716], [9.156, 3.661, 11.244], [5.706, 2.26, 7.427], [6.842, 6.506, 6.295], [2.051, 2.886, 16.215], [4.414, 0.185, 9.695], [0.647, 0.799, 11.002], [3.547, 5.005, 13.445], [2.297, 5.55, 14.358], [3.211, 3.599, 12.669], [3.34, 8.406, 10.856], [5.507, 1.003, 11.91], [1.914, 0.071, 10.378], [10.386, 0.866, 13.844], [8.915, 5.206, 11.008], [1.808, 2.898, 6.079], [3.081, 8.616, 6.939], [4.223, 0.876, 14.414], [2.512, 8.408, 23.483], [7.736, 5.368, 17.687], [6.012, 8.406, 23.479], [5.96, 7.335, 19.692], [0.75, 6.553, 19.466], [10.991, 8.371, 18.29], [4.263, 2.008, 23.045], [4.165, 7.337, 14.931], [4.217, 0.849, 19.33], [7.478, 0.078, 17.423], [3.886, 1.842, 17.479], [4.265, 3.478, 21.654], [7.764, 3.476, 21.663], [6.223, 3.678, 18.16], [2.521, 5.965, 23.427], [2.431, 10.032, 19.835], [0.762, 3.481, 21.666], [7.762, 2.004, 23.049], [4.371, 7.391, 17.718], [6.1, -0.42, 19.801], [9.512, 5.964, 23.434], [4.235, 6.14, 19.301], [0.94, 0.734, 19.276], [4.247, 9.824, 18.117], [5.881, 2.041, 19.269], [2.402, 4.866, 19.714], [2.516, 3.156, 23.475], [7.766, 0.751, 21.463], [5.928, 8.692, 18.183], [4.27, 6.006, 21.469], [0.754, 0.755, 21.468], [2.569, 2.063, 19.633], [6.015, 4.595, 21.951], [0.76, 8.726, 21.669], [7.765, 6.004, 21.472], [0.449, 5.465, 17.715], [4.261, 8.726, 21.662], [9.51, 3.155, 23.483], [2.607, 3.392, 18.128], [7.837, 9.683, 15.6], [4.264, 7.257, 23.056], [2.512, 8.679, 17.752], [0.762, 7.259, 23.062], [9.512, 4.596, 21.959], [10.952, 2.617, 18.447], [6.013, 0.712, 23.415], [7.762, 7.256, 23.059], [4.261, 0.751, 21.463], [9.526, 7.494, 20.036], [7.764, 8.723, 21.664], [6.014, 5.962, 23.428], [8.39, 5.83, 15.713], [0.761, 2.008, 23.053], [7.26, 5.002, 14.396], [6.013, 9.84, 21.946], [0.764, 6.007, 21.477], [9.51, 8.407, 23.487], [2.511, 9.843, 21.952], [6.01, 3.154, 23.476], [7.814, 6.483, 19.474], [4.314, 4.516, 17.994], [1.994, 7.13, 16.443], [9.472, 4.93, 19.76], [2.51, 0.716, 23.42], [9.51, 9.844, 21.952], [7.645, 0.835, 19.233], [2.515, 4.597, 21.953], [6.253, 3.404, 16.222], [9.508, 0.713, 23.426], [9.512, -0.196, 19.586], [6.136, 4.875, 19.807], [5.949, 8.886, 16.118], [9.506, 8.637, 18.902], [2.858, 6.69, 15.292], [4.717, 4.605, 14.453], [4.637, 9.079, 14.783], [3.115, 9.572, 15.813], [8.002, 8.181, 18.288], [1.08, 7.733, 12.943], [8.171, 2.712, 18.585], [0.764, 6.256, 16.412], [9.232, 6.056, 12.396], [0.45, 6.186, 13.262], [10.345, 6.114, 15.165], [1.656, 0.264, 17.412], [6.268, 2.571, 13.758], [2.582, 7.4, 19.442], [9.415, 0.006, 14.79], [8.223, 7.768, 15.458], [9.979, 2.927, 12.204], [9.617, 3.88, 18.03], [2.709, 1.159, 15.869], [9.313, 3.956, 16.266]]}, "run_times": ["melt and quench of 2 cells with the learned potential PET-MAD, 64 runs (166 atoms): 3,505 to 8,430 s each on 4 vCPUs (AMD EPYC).", "r²SCAN relaxation, 128 runs (166 atoms): 115 to 928 s each on 16 vCPUs (AMD EPYC, Intel Xeon).", "HSE06 single point, 4 runs (166 atoms): 408 to 660 s each on 16 vCPUs (AMD EPYC, Intel Xeon)."]}